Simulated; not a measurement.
{"formula": "La2SbS", "space_group": "P-3m1", "property": "plasma frequency and Fermi velocity", "method": {"name": "r²SCAN+rVV10", "program": "The DFT code and BoltzTraP2 26.3.1", "known_error": "In our tests on 28 metals, its plasma frequencies missed the measured ones by 13% in the median and were mostly too high, most of all in the magnets Fe and FeSn, at 1.7 and 2.6 times the measured."}, "notes": ["BoltzTraP2 interpolated the bands from 423 irreducible k-points. The sums over the Fermi surface are at 300 K, without spin–orbit coupling. The plasma frequency is Drude's, unscreened. All electrons are taken to have one mean free path λ, which isn't calculated. Correlations that make electrons heavier are left out."], "caution": "The crystal's structure or ground state is in some doubt; see the notes after the results.", "structure": {"cell": {"a": 4.393, "c": 21.37}, "sites": [["La", "2c", 0, 0, 0.2749], ["La", "2d", "1/3", "2/3", 0.0919], ["La", "2d", "1/3", "2/3", 0.5728], ["Sb", "1a", 0, 0, 0], ["Sb", "2d", "1/3", "2/3", 0.8152], ["S", "1b", 0, 0, 0.5], ["S", "2d", "1/3", "2/3", 0.3513]], "relaxed_in": "r²SCAN+rVV10", "starting_structure": "a calculated one from the Alexandria database"}, "values": {"plasma_frequency_eV": 2.94, "rms_fermi_velocity_1e5_m_per_s": 4.84, "resistivity_times_mean_free_path_1e-16_ohm_m2": 30.2, "lowest_plasma_frequency_eV": 1.89, "highest_plasma_frequency_eV": 3.34, "resistivity_times_mean_free_path_along_best_axis_1e-16_ohm_m2": 23.6, "resistivity_times_mean_free_path_along_worst_axis_1e-16_ohm_m2": 69.0}, "ground_state": {"method": "r²SCAN+rVV10", "program": "dft", "energy_above_hull_meV_per_atom": 45, "magnetic_order": "none"}, "notes_on_the_results": {"notes": ["The plasma frequency is 3.34 eV in the ab plane and 1.89 along c, with a root mean square of 2.94. On their own k-mesh, these sums have 0.42 states per eV and atom at the Fermi level.", "The resistivity times λ is 23.6 × 10⁻¹⁶ Ω m² in the ab plane and 69.0 along c, with a harmonic mean of 30.2.", "The remaining notes are on the crystal's structure and ground state.", "Another structure of this formula, one from Alexandria in space group R-3m, lies 6 meV per atom below the crystal."]}, "run_times": {"this_property": ["r²SCAN+rVV10 single point with band energies, 7 runs (12 atoms, 162 k-points): from 11 s (bands at 38 k-points) to 39 s (bands at 320 k-points) on 16 vCPUs (Intel Xeon), summing to 3.2 min.", "BoltzTraP2, band interpolation and Boltzmann transport, 4 runs (12 atoms, 6 bands): from 4 s (38 irreducible k-points) to 5 s (423 irreducible k-points) on 4 vCPUs (AMD EPYC), summing to 17 s.", "Together these used 52 vCPU-minutes."]}}